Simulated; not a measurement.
{"formula": "Ba2Sn3O8", "space_group": "C2/m", "property": "core-level shift in X-ray photoemission", "of": {"line": "Sn 3d", "reference": "white tin, in space group 141"}, "method": {"name": "r²SCAN without spin–orbit coupling, with a core electron taken out of one atom in a supercell of 52 atoms, and the valence electrons relaxed (ΔSCF). Our own script subtracts the reference crystal's result", "program": "VASP 6.6.1, with our DFT code and pydefect 0.10.1 for a charged supercell's images", "known_error": "In our tests on 16 lines of oxides with a gap, 11 shifts were 0.4 to 1.5 eV above the measured ones, by 1.1 on average, and the others, which were Ti's and those of the narrow-gap Bi₂O₂Se, were up to 0.8 below them."}, "notes": ["The hole leaves the supercell charged. The screening part includes a correction of +0.58 eV for its periodic images, with the electrons' permittivity of 3.3 to 3.7 that our DFT code gives in r²SCAN.", "Counted from the valence band's top, as the known error's measurements of such crystals are too, a shift tells as much of that top as of the atom's charge. Counted from the Fermi level, as most spectra are, the line would lie higher by up to that top's real distance from the conduction band. The top is r²SCAN's, whose error differs between kinds of state, so a small shift between two crystals with unlike tops may be the functional's.", "The sites of Sn are numbered as the structure lists them, and a value without a site is the mean over its atoms.", "A positive shift is a higher binding energy than the reference's. The initial-state part is from the level's depth in the ground state, and the screening part is positive where the hole is screened less well than in the reference. Satellites, vibrations and surfaces are left out.", "The level's depth is from the crystal's own cell, and the screening part from two runs of the supercell with the same settings, with the hole and without. There the hole's atom is a species of its own, and the others may have softer PAW files.", "The reference was calculated at its measured structure.", "The remaining notes are on the crystal's structure and ground state.", "The gap in r²SCAN is typically 20 to 30% too narrow, by our tests."], "values": {"binding_energy_from_the_valence_band_top_eV": 484.47, "binding_energy_shift_eV": -0.43, "initial_state_part_eV": -2.33, "screening_part_eV": 1.9, "binding_energy_from_the_valence_band_top_by_site_eV": {"Sn1": 484.35, "Sn2": 484.53}, "binding_energy_shift_by_site_eV": {"Sn1": -0.55, "Sn2": -0.37}, "initial_state_part_by_site_eV": {"Sn1": -2.48, "Sn2": -2.26}, "screening_part_by_site_eV": {"Sn1": 1.92, "Sn2": 1.89}, "counted_from": "the valence band's top", "reference_counted_from": "the Fermi level"}, "structure": {"cell": {"a": 12.628, "b": 6.49, "c": 5.475, "beta": 110.01}, "sites": [["Ba", "4i", 0.2822, 0, 0.832], ["Sn", "2a", 0, 0, 0], ["Sn", "4h", 0, 0.2594, 0.5], ["O", "4i", 0.0914, 0, 0.4031], ["O", "4i", 0.3966, 0, 0.5215], ["O", "8j", 0.0929, 0.2169, 0.8853]], "relaxed_in": "r²SCAN", "starting_structure": "a calculated one, made by putting other elements into a structure from the Materials Project or the Crystallography Open Database and relaxing it with the learned potential PET-OMat"}, "ground_state": {"method": "r²SCAN", "program": "our DFT code", "energy_above_hull_meV_per_atom": 46, "magnetic_order": "none"}, "run_times": {"this_property": ["Our DFT code, r²SCAN DFPT permittivity and Born charges with their ground state (13 atoms, 100 k-points, 100-point k-mesh for the density and further k-points of its own for the field's response): 15 s on 16 vCPUs (AMD EPYC).", "pydefect, image-charge correction: 1 s on 4 vCPUs (Intel Xeon).", "Its runs, timed or not, include those on its reference."]}}